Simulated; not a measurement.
{"formula": "Ti4Ru7Sb6", "space_group": "Im-3m", "property": "electric field gradients and quadrupole couplings", "method": {"name": "r²SCAN", "program": "dft", "known_error": "In our tests on 74 crystals, 83 quadrupole couplings of various elements lay typically 10% from the measured ones, and within 25% four times in five, though small ones can be far off."}, "notes": ["The gradients are for atoms at rest. Vzz is the tensor's principal value of largest size. A coupling is the size of eQVzz/h, for the isotope's tabulated quadrupole moment Q (Stone, IAEA, INDC(NDS)-0833, 2021). A site's number counts its element's sites in the structure's order.", "Spin–orbit coupling is left out, which can move the gradients at and beside Sb. In our tests it moved some heavy elements' by next to nothing, and Bi's in Bi₂Se₃ by over half."], "caution": "Some of these results are doubtful; see the notes after them.", "structure": {"cell": {"a": 8.374}, "sites": [["Ti", "8c", 0.25, 0.25, 0.25], ["Ru", "2a", 0, 0, 0], ["Ru", "12d", 0.25, 0, 0.5], ["Sb", "12e", 0.3099, 0, 0]], "relaxed_in": "r²SCAN", "starting_structure": "a guess, made by putting other elements into a known structure and scaling its cell"}, "values": {"sites": {"Ti": {"Vzz_1e21_V_per_m2": 9.3, "asymmetry": 0.0, "isotope": "49Ti", "quadrupole_coupling_size_MHz": 55.6, "highest_NQR_line_MHz": 11.9}, "Ru1": {"Vzz_1e21_V_per_m2": 0.0}, "Ru2": {"Vzz_1e21_V_per_m2": 0.42, "asymmetry": 0.0, "isotope": "101Ru", "quadrupole_coupling_size_MHz": 4.69, "highest_NQR_line_MHz": 1.41}, "Sb": {"Vzz_1e21_V_per_m2": -0.2, "asymmetry": 0.0, "Vzz_axis": "along ⟨100⟩ (towards a neighbouring Ru)", "isotope": "121Sb", "quadrupole_coupling_size_MHz": 2.67, "highest_NQR_line_MHz": 0.802}}}, "ground_state": {"method": "r²SCAN", "program": "dft", "energy_above_hull_meV_per_atom": 294, "magnetic_order": "none"}, "notes_on_the_results": {"notes": ["At Sb, a coarser mesh of k-points changes the gradient by 5%.", "Among the atoms of Sb, Vzz lies along 3 different directions.", "By Löwdin's projections, Sb's p orbital along the axis of Vzz holds 1.12 electrons, and the two across it 1.19 each on average. These counts move charge from anions to cations, so they compare only between sites with like neighbours, and to about 0.03 electron. In our tests an imbalance of under 0.2 electron followed the gradient poorly.", "At Ti and Ru2, a coarser mesh of k-points may change the gradient by up to a quarter, or by 0.04 × 10²¹ V/m² where it is small."]}, "run_times": {"this_property": ["r²SCAN single point with electric field gradients (17 atoms, 9×9×9 k-mesh): 22 s on 16 vCPUs (Intel Xeon).", "r²SCAN single point with electric field gradients (17 atoms, 7×7×7 k-mesh): 32 s on 4 vCPUs (Intel Xeon).", "r²SCAN single point (17 atoms, 7×7×7 k-mesh): 49 s on 4 vCPUs (Intel Xeon).", "Together these used 11 vCPU-minutes."]}}